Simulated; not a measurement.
{"formula": "NaCaCoF6", "space_group": "C2", "property": "electric field gradients and quadrupole couplings", "method": {"name": "r²SCAN+U (U = 2.3 eV on Co)", "program": "dft", "known_error": "In our tests on 74 crystals, none a known magnet or with a U, 83 quadrupole couplings lay typically 10% from the measured ones, but small ones can be far off, and in four salts with nearly degenerate d orbitals Fe's Mössbauer splittings were mostly 1.6 to 3 times too large."}, "notes": ["The gradients are for atoms at rest. Vzz is the tensor's principal value of largest size. A coupling is the size of eQVzz/h, for the isotope's tabulated quadrupole moment Q (Stone, IAEA, INDC(NDS)-0833, 2021). A site's number counts its element's sites in the structure's order.", "The gradients are those of the magnetic state, whose order, uneven filling of the orbitals or slight distortion can give a site a gradient or an asymmetry that the structure's symmetry forbids. Where it makes a site's atoms differ, the largest is given. An NQR line leaves out the hyperfine field of that order, which would split it.", "The remaining notes are on the crystal's structure and ground state.", "In our tests on five chlorides and bromides, the gap in r²SCAN with a U was up to 1.5 eV too narrow. We have tested no fluoride, whose gap may be several eV too narrow.", "r²SCAN+U can choose the wrong magnetic order, or give one to a crystal that really has none.", "With a U, an order of the d orbitals can distort a crystal far more than it really does."], "caution": "Some of these results are doubtful; see the notes after them.", "structure": {"cell": {"a": 15.774, "b": 9.018, "c": 5.148, "beta": 90.07}, "sites": [["Na", "2a", 0, 0, 0], ["Na", "4c", 0.144, 0.5673, 0.0026], ["Ca", "2b", 0, 0.3346, 0.5], ["Ca", "4c", 0.1853, 0.8968, 0.5001], ["Co", "2b", 0, 0.7101, 0.5], ["Co", "4c", 0.1671, 0.2106, 0.995], ["F", "4c", 0.0431, 0.5497, 0.2973], ["F", "4c", 0.0572, 0.8562, 0.2966], ["F", "4c", 0.0675, 0.1916, 0.2133], ["F", "4c", 0.1016, 0.7286, 0.7111], ["F", "4c", 0.1122, 0.354, 0.7796], ["F", "4c", 0.1209, 0.0606, 0.7752], ["F", "4c", 0.2083, 0.3672, 0.2119], ["F", "4c", 0.2255, 0.073, 0.2111], ["F", "4c", 0.233, 0.7206, 0.2244]], "relaxed_in": "r²SCAN+U (U = 2.3 eV on Co)", "starting_structure": "a guess, made by putting other elements into another crystal's structure, and relaxing or resizing it with learned potentials"}, "values": {"sites": {"Na1": {"Vzz_1e21_V_per_m2": -0.53, "asymmetry": 0.96, "Vzz_axis": "at 36° to its shortest bond (to F)", "isotope": "23Na", "quadrupole_coupling_size_MHz": 1.33, "highest_NQR_line_MHz": 0.761}, "Na2": {"Vzz_1e21_V_per_m2": -0.43, "asymmetry": 0.43, "Vzz_axis": "at 28° to its shortest bond (to F)", "isotope": "23Na", "quadrupole_coupling_size_MHz": 1.07, "highest_NQR_line_MHz": 0.552}, "Ca1": {"Vzz_1e21_V_per_m2": -1.05, "asymmetry": 0.29, "isotope": "43Ca", "quadrupole_coupling_size_MHz": 1.04, "highest_NQR_line_MHz": 0.221}, "Ca2": {"Vzz_1e21_V_per_m2": -0.86, "asymmetry": 0.22, "isotope": "43Ca", "quadrupole_coupling_size_MHz": 0.849, "highest_NQR_line_MHz": 0.181}, "Co1": {"Vzz_1e21_V_per_m2": 23.0, "asymmetry": 0.27, "isotope": "59Co", "quadrupole_coupling_size_MHz": 234, "highest_NQR_line_MHz": 49.7}, "Co2": {"Vzz_1e21_V_per_m2": 23.7, "asymmetry": 0.08, "isotope": "59Co", "quadrupole_coupling_size_MHz": 241, "highest_NQR_line_MHz": 51.6}, "F1": {"Vzz_1e21_V_per_m2": 7.52, "asymmetry": 0.3}, "F2": {"Vzz_1e21_V_per_m2": 7.34, "asymmetry": 0.04}, "F3": {"Vzz_1e21_V_per_m2": 7.69, "asymmetry": 0.23}, "F4": {"Vzz_1e21_V_per_m2": 7.1, "asymmetry": 0.4}, "F5": {"Vzz_1e21_V_per_m2": 7.84, "asymmetry": 0.34}, "F6": {"Vzz_1e21_V_per_m2": 7.75, "asymmetry": 0.13}, "F7": {"Vzz_1e21_V_per_m2": 8.06, "asymmetry": 0.36}, "F8": {"Vzz_1e21_V_per_m2": 8.08, "asymmetry": 0.15}, "F9": {"Vzz_1e21_V_per_m2": 7.42, "asymmetry": 0.26}}}, "ground_state": {"method": "r²SCAN+U", "program": "dft", "energy_above_hull_meV_per_atom": 20, "magnetic_order": "ferrimagnetic", "kind_of_order_is_decided_in_this_method": false}, "notes_on_the_results": {"notes": ["Where the asymmetry is near 1, Vzz's sign and axis say little.", "The remaining notes are on the crystal's structure and ground state.", "The crystal's relaxation began in space group P321 with 27 atoms in the primitive cell, and didn't keep that symmetry.", "The magnetic order is undecided, since the lowest states are too close to rank with confidence.", "The electrons with a U may settle in several states, and this is the lowest that a search found in this cell."]}, "run_times": {"this_property": ["r²SCAN+U single point with electric field gradients (27 atoms, 112 k-points, spin-polarised): 2.6 min on 16 vCPUs (Intel Xeon)."]}}